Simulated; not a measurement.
{"formula": "BaTiS3", "space_group": "P6_3/mmc", "property": "optical response and colour of a metal", "method": {"name": "r²SCAN", "program": "dft", "known_error": "In our tests on 21 metals, its reflectance near 633 nm missed the measured one by 4 percentage points in the median, but by 19 to 28 in copper, TiN and AuAl₂, and in an earlier test by 38 in VN."}, "notes": ["The spectrum is that of independent particles, without local fields or spin–orbit coupling. The free electrons' damping isn't calculated, but taken as 0.1 eV. The transitions between bands are smeared by 0.1 eV, and their lifetimes, which would smooth peaks and dips, are left out.", "A reflectance is a flat surface's at normal incidence, and the colour is that of its mirror reflection in daylight. They and ε are means over polarisations. The film is free-standing and has that mean ε, and the sunlight is AM1.5G. The sphere is far smaller than the wavelength, and a value for a range is a mean over photon energy. The dip is the lowest clear local minimum from 390 to 750 nm, and its place is only rough.", "The remaining notes are on the crystal's structure and ground state.", "A real form can lie above another if it is made at high pressure or temperature. DFT can also misrank two forms, as r²SCAN puts rutile above anatase, and hcp Co above bcc."], "caution": "Some of these results are doubtful; see the notes after them.", "values": {"unscreened_plasma_energy_of_free_electrons_eV": null, "polarisation_of_plasmon_and_onset": "none, as they are those of the mean ε", "lowest_plasmon_eV": null, "interband_onset_eV": null, "reflectance_percent": {"450 nm": 25, "550 nm": 28, "633 nm": 33, "650 nm": 33}, "permittivity_at_633_nm": {"ε1": 9.1, "ε2": 7.7}, "dip_in_reflectance": {"wavelength_nm": 430, "reflectance_percent": 24}, "interband_ε2": {"0.5 eV": 11, "0.75 eV": 14, "1 eV": 3.7, "1.25 eV": 1.8, "1.5 eV": 1.8, "2 eV": 8.0, "3 eV": 4.3, "5 eV": 4.7}, "colour_CIELAB": {"L*": 61, "a*": 4, "b*": 6, "C*": 7}, "sunlight_absorbed_by_an_opaque_piece_percent": 71, "daylight_through_a_10_nm_film_percent": 52, "width_of_hyperbolic_range_eV": 0.0, "absorption_of_a_small_sphere_in_water_um2_per_um3": {"400 to 700 nm": 11, "700 to 1350 nm": 4.0}, "mean_interband_ε2_from_800_to_2500_nm": 7.2}, "structure": {"cell": {"a": 6.78, "c": 5.844}, "sites": [["Ba", "2c", "1/3", "2/3", 0.25], ["Ti", "2a", 0, 0, 0], ["S", "6h", 0.8351, 0.6702, 0.25]], "relaxed_in": "r²SCAN", "starting_structure": "a calculated one from the Materials Project"}, "measured": ["The measured band gap is 0.27 eV, for light polarised along c, at an unstated temperature, by infrared transmission, on a single crystal, taken here to be of the form with space group P6_3/mmc (Zhao et al., arXiv:2204.03680, 2022).", "A measured gap includes the effects of vibrations and of spin–orbit coupling, which usually narrow it, and an optical one is lower again by the exciton's binding. Where the gap is indirect, a value that isn't said to be direct or indirect may be the lowest direct gap."], "ground_state": {"method": "r²SCAN", "program": "dft", "energy_above_hull_meV_per_atom": 13, "magnetic_order": "none"}, "notes_on_the_results": {"notes": ["A gap has been measured in this crystal, though the bands that are used here have none. So it may really be no metal, and the results hold only for the calculated state.", "In this method it is a semimetal, whose few free carriers depend on how the Fermi level is smeared. Their plasma energy comes out about 0.5 eV (0.5 across c and 0.6 along c), which is too rough to count as a value, and the plasmon gets none either.", "Up to 8 eV, the mean ε₂ of the transitions between bands has local peaks of 22 at 0.6 eV, 8.0 at 2.0 eV, 8.3 at 4.0 eV and 7.8 at 5.8 eV. It is already over 1 at 0.3 eV, the lowest energy that is looked at, so no onset is given.", "Between 0.5 and 5 eV, a small sphere of it in water absorbs with its most prominent peak at 1.05 eV, where its cross-section for each volume is 10 μm² per μm³ and ε is −2.3 + 4.0i for the polarisation that absorbs most. By 5 eV that cross-section has risen further, to 39. The sphere's plasmon needs ε₁ near −3.5 and a small ε₂.", "From 0.68 eV to 1.12 eV, ε₁ is negative for one polarisation and positive for another, and that is the widest of several such stretches. But to count as hyperbolic it has to be larger in size than ε₂ in both, and no such range is 0.05 eV wide. Within that stretch it comes nearest at 0.92 eV, where ε is 7.3 + 3.5i across c and −7.9 + 8.6i along c.", "The remaining notes are on the crystal's structure and ground state.", "The crystal lies 13 meV per atom above another structure of this formula, one from Alexandria in space group Cc.", "The ground state's bands, in r²SCAN, touch or overlap only slightly, and that functional can close a real gap."]}, "run_times": {"this_property": ["r²SCAN single point with independent-particle optics (10 atoms, 392 k-points, 86 empty bands): 16 min on 4 vCPUs (AMD EPYC)."]}}